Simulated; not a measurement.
{"formula": "Ba2ScO3F", "space_group": "I4mm", "property": "point defect", "of": {"defect": "Ba on Sc's site"}, "method": {"name": "r²SCAN supercell at one k-point, searched from several starting structures in PBEsol, relaxed in VASP, given its energies by single points in our DFT code, corrected for its size, and set against HSE06's band edges", "program": "VASP 6.6.1 for the supercells' structures, with our DFT code for their energies, our DFT code for the band edges and the permittivity, and pydefect 0.10.1 for the correction", "known_error": "This sort of defect wasn't checked systematically, but donors' levels deeper than 0.1 eV were 0.4 eV from measured ones on average, and anion vacancies' 0.6 eV, and localised holes were up to 0.8 eV too deep; formation energies were 0.5 eV off for Schottky and Frenkel pairs, nearly all in halides, and a like calculation of neutral oxygen vacancies was 0.8 eV off. All those tests but the oxygen vacancies' had VASP's energies for the supercells, and not our DFT code's. The cells weren't relaxed again in our DFT code, which would usually change the energies only slightly. A capture's relaxation and emission peak are more sensitive to that."}, "notes": ["Charges from +1 to −1 were calculated, in a supercell of 63 atoms whose images lie 11.1 Å apart. There, at one mean-value k-point, away from Γ, VASP relaxed ten defect structures with PBEsol, and then, with r²SCAN, the best at each charge that the defect held. A relaxation stops, often at its first step in the second functional, once it is predicted to gain under 4 meV more in the first or 8 meV in the second, and that gain is counted. One that runs out of steps may have up to 50 meV left. The size correction (after Kumagai and Oba) uses a static permittivity of 12 to 21 by axis.", "The remaining notes are on the crystal's structure and ground state.", "The gap in r²SCAN is typically 20 to 30% too narrow, by our tests."], "caution": "Some of these results are doubtful; see the notes after them.", "structure": {"cell": {"a": 4.148, "c": 13.523}, "sites": [["Ba", "2a", 0, 0, 0], ["Ba", "2a", 0, 0, 0.275], ["Sc", "2a", 0, 0, 0.6258], ["O", "2a", 0, 0, 0.4764], ["O", "4b", 0, 0.5, 0.1447], ["F", "2a", 0, 0, 0.8036]], "relaxed_in": "r²SCAN", "starting_structure": "a calculated one from the Materials Project"}, "values": {"host_band_gap_eV": 5.04, "stable_charges": [0, -1], "further_charges_may_be_stable": true, "transition_levels": [{"charges": "0/-1", "above_valence_band_eV": 1.36, "below_conduction_band_eV": 3.68, "kind": "hole localised at the defect"}], "formation_energy_with_fermi_level_at_valence_band_top_eV": {"0": 3.23, "-1": 4.59}, "formation_energy_with_fermi_level_in_mid_gap_eV": 2.07, "growth_for_these_energies": {"favours_the_defect": "most", "chemical_potentials_from_elements_at_0_K_eV": {"Ba": -4.42, "Sc": -8.61}, "in_equilibrium_with": ["O₂ gas at 1000 K and 1 bar", "solid BaO from the Materials Project", "solid BaF₂ from the Materials Project"]}, "opposite_growth": {"chemical_potentials_from_elements_at_0_K_eV": {"Ba": 0.0, "Sc": -1.21}, "in_equilibrium_with": ["elemental Ba", "solid Ba₃Sc₂O₅F₂ from Alexandria", "solid Ba₃Sc₄O₉ (structure by analogy)"], "adds_to_formation_energy_eV": 2.99}, "unpaired_electrons": {"0": 1, "-1": 0}, "capture_of_a_carrier": {"charge_before": 0, "captures": "electron", "zero_phonon_line_eV": 3.68, "relaxation_energy_eV": 0.72, "mean_phonon_energy_meV": 48, "huang_rhys_factor": 15.2, "classical_barrier_to_nonradiative_capture_eV": 3.03, "emission_peak_if_radiative_eV": 2.95, "emission_width_at_300_K_eV": 0.51}}, "ground_state": {"method": "r²SCAN", "program": "our DFT code", "energy_above_hull_meV_per_atom": 0, "magnetic_order": "none"}, "notes_on_the_results": {"notes": ["Aligned by the mean electrostatic potential, HSE06's valence-band top lies 0.72 eV below r²SCAN's, and its conduction-band bottom 0.35 eV above r²SCAN's, whose gap is 3.97 eV with the supercell's settings. Unless it is said below, a deep level stays put while those edges move, so its depth changes by that edge's shift.", "The formation energies and levels are from single points in our DFT code with r²SCAN, at the same k-point, on the structures that VASP relaxed: the perfect cell's and the defect's at charges of +1, 0 and −1, and also as the trapped hole distorts it. The elements' energies are our DFT code's too, as the chemical potentials are. The structures, the spins, the orbitals that decide which states count and the relaxation that follows a capture are VASP's. So are r²SCAN's own gap and band edges above, and the energy by which the perfect crystal traps a carrier, which therefore compares only roughly with the energies here.", "At the level (0/−1) the hole is localised on a single O (one with 4 Ba neighbours). Its energy is taken from the orbital that it empties, in the distorted cell with that orbital filled, since r²SCAN would spread it out, and moves with the valence-band top from r²SCAN to HSE06. It isn't known whether the defect can turn positive, since no starting structure put a second hole into the first one's distortion.", "At a charge of −1, it has 5 O at 2.42 to 2.45 Å and 1 F at 2.81 Å, where Sc had 5 O at 2.02 to 2.09 Å and 1 F at 2.40 Å, and one O atom has moved 0.9 Å away from the defect's site. At a charge of 0 the defect has the localised hole. 61% of its orbital is on one O, with 21% in all on two Ba and 8% on another O, up to 4.4 Å away. The first O's 4 bonds to Ba, of 2.41 to 2.66 Å, change by between −0.08 and +0.18 Å.", "At a charge of 0 the defect can capture an electron from the conduction-band bottom, which frees 3.68 eV. The atoms then move, by 3.6 amu^½ Å in mass-weighted distance, and give 0.72 eV to phonons, so the emission peaks at 2.95 eV. Of that relaxation, 0.37 eV is the correction for the cell's size, mostly for the ions' polarisation beyond it. The motion and its forces are only those within the cell. By the forces that set off that motion, the phonons' mean energy is 48 meV, and so the Huang–Rhys factor is 15. That makes the band 0.44 eV wide at half its height in the cold, and 0.51 eV at 300 K. The two states' parabolas cross 3.0 eV up, which is the classical barrier to capture without light. Any error in HSE06's gap passes into these energies. Stiff modes rule the phonons' mean energy, so the Huang–Rhys factor is a lower bound. In our tests in GaN, this method's emission peaks were 0.15 to 0.9 eV too low.", "By this method a hole also traps itself in the perfect crystal, by 0.35 eV, so no more than the rest of its depth binds it to the defect.", "F₂ and O₂ are taken as no richer than at 1000 K and 1 bar, and all else is at 0 K. With the Fermi level less than 0.45 eV below the conduction-band bottom its energy is below zero, so it would form until it had pushed the Fermi level back. The supercell's shape and volume were held, and the strain around this Ba reaches its images, so the formation energies may be too high or too low.", "Only the nearest neighbours are listed, so longer bonds may be left out. HSE06 often makes so wide a gap too narrow, by a few tenths of an eV or, in the widest, by over 2 eV, so levels may lie further from one edge or both than is given, and one just inside the true gap may be missed. The edges' error also passes into the formation energies of charged states, and of those with a shallow or localised carrier.", "Another form of this crystal is 4 meV per atom lower, so this one may be unstable to a distortion that this supercell can't hold."]}, "run_times": {"this_property": ["Our DFT code, r²SCAN single point (7 atoms, 72 k-points): 5 s on 4 vCPUs (Intel Xeon).", "Our DFT code, HSE06 single point with band energies (7 atoms, 75 k-points, bands at 2 k-points): 17 s on 16 vCPUs (Intel Xeon).", "Our DFT code, r²SCAN single point with band energies (7 atoms, 147 k-points, bands at 4 k-points): 5 s on 4 vCPUs (Intel Xeon).", "Our DFT code, r²SCAN DFPT Γ-point phonons, permittivity and Born charges with their ground state (7 atoms, 72 k-points, further k-points of its own for the field's response): 31 s on 4 vCPUs (AMD EPYC).", "pydefect, finite-size charge corrections, 16 runs: 1 to 3 s each on 4 vCPUs, summing to 36 s.", "Our DFT code, r²SCAN single point, 5 runs (63 atoms, 1 k-point): from 19 s (charged cell) to 51 s (spin-polarised) on 4 vCPUs (Intel Xeon), summing to 3.2 min.", "Our DFT code, r²SCAN single point with band energies (7 atoms, 147 k-points, bands at 19 k-points): 9 s on 4 vCPUs (Intel Xeon).", "Its runs, timed or not, include those on the perfect crystal, and any on an element, but not those behind its hull of competing phases."]}}